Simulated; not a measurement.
{"what": "Modifying a surface, as before an etch: added O, on bare Ir(111)", "coverage": "6 O atoms in the cell, which is 7.9 per nm², or 1/2 for each (1×1) cell of the unreconstructed face", "series": "The coverage changes, through 1, 3, 4, 6, 9, 12 and 18 in the cell.", "method": "Plane-wave PAW DFT in our DFT code, with a smooth cutoff centred on 570 eV, a shifted 4×4 mesh, a dipole correction, and Gaussian smearing of 0.2 eV, extrapolated to zero. Slabs and gases were relaxed in r²SCAN+rVV10. RPBE and rev-vdW-DF2 are single points on the r²SCAN+rVV10 structures and lattice, and of those only rev-vdW-DF2 has dispersion. The cell keeps the untreated lattice, so a modified layer can be strained. Energies have no zero-point, thermal or spin–orbit terms, and none is a barrier. Each slab's energy had a search for lower electronic states, spin-polarised ones included. Each gas is the lowest of a few shapes, in each functional's own lowest spin, which needn't be the measured ground state.", "starting_surface": "Ir₆₀, over 76.4 Å². The slab was cut from the bulk crystal, with 5 atomic layers. The lowest 2 are held at the bulk's places.", "search": "Basin hopping with short anneals, on the learned potentials PET-MAD-XS and PET-MAD-S (1.6), which have no spin, tried 13,801 structures, with the added atoms on the surface, in its bonds and beneath it. The lowest structures with other added elements were also tried here, first on a learned potential. The surface's own atoms could move, but none was added or lost. A structure didn't count if a molecule had come off, if two like added atoms had bonded, if one lay among the held atoms, or if it stood over 6 Å above the starting top. DFT calculated 16 of them and relaxed 4, with PET-MAD-S choosing the optimiser's steps. DFT ranked them without spin, apart from the few that had a search for lower states. The lowest in this cell needn't be the real surface's form, nor one that it can reach.", "known_errors": "This kind's check against measurements passed for structures, and missed for energies and levels. In r²SCAN+rVV10, 25 bond lengths of adatoms on metals, Si and Ge were off by a mean 1.3% (0.03 Å), and the commonest site was right in all 30 layers, though for I on Ni(100) the lowest structure was a rebuilt one, and not the measured overlayer. It overbound H, O, Cl and I on metals by a mean 12% of the bond to the free atom (0.41 eV in 14 cases, against a mark of 8%), and by 28% in the four with a halogen. On those 14, rev-vdW-DF2 erred by 12% and RPBE by 5%. They take the lowest calculated coverage, which can be below the measured one. In r²SCAN+rVV10, eight changes of a work function, ionisation energy or electron affinity were off by a mean 38% (0.51 eV, against a mark of 25%), and 11 of 12 measured signs were right. The largest error was 87% (2.6 eV), for O on diamond, where the search found a rebuilt layer that the real surface needn't have. Against nine measured enthalpies of reactions among main-group gases, the bare electronic energies were off by a mean 2% (0.16 eV) in r²SCAN+rVV10, 8% in RPBE, 5% in rev-vdW-DF2 and 2% in HSE06. Against four of tungsten's fluorides, which also lack spin–orbit coupling, r²SCAN+rVV10 overbound by a mean 7% (0.9 eV). Removal energies haven't been checked against measurements, and aren't etch rates. They can jump by several eV between coverages, with how well the hole heals. Of about 1,600 whose remaining atoms another calculation also reached, a fifth were over 10% lower with the rest in its lowest known form. RPBE's removal energies can be far below the others'. In one test each on Si, TiN and HfO₂, relaxing the slabs in RPBE at its own volume raised them by 1, 5 and 19% (up to 0.65 eV), which closed under a fifth of that difference. A second search, twice as hard and from another seed, ended over 0.05 eV a cell above or below the first in 3 of 78 plain overlayers, and in 33 of 76 rebuilt layers. Those 33 differed by a median 3% of the mean reaction energy (0.04 eV), and four by over 10%. On the same structures and one k-point, VASP differed from our DFT code by a mean 0.7% in both 173 reaction energies (0.01 eV) and 100 removal energies (0.03 eV).", "lowest_structure_in_r²SCAN+rVV10": "The added atoms lie on the surface, and break none of its back bonds.", "reaction_energies_eV (negative is downhill)": [{"reaction": "1/2 O₂(g) → O(surface)", "mean_from_the_starting_surface": {"r²SCAN+rVV10": -1.8, "RPBE": -1.21, "rev-vdW-DF2": -1.71}, "methods_on_its_sign": "they agree", "mean_from_4_to_6_in_the_cell": {"r²SCAN+rVV10": -1.6, "RPBE": -0.96, "rev-vdW-DF2": -1.49}}, {"reaction": "O(g) → O(surface)", "mean_from_the_starting_surface": {"r²SCAN+rVV10": -4.63, "RPBE": -4.1, "rev-vdW-DF2": -4.79}, "methods_on_its_sign": "they agree"}, {"reaction": "H₂O(g) → O(surface) + H₂(g)", "mean_from_the_starting_surface": {"r²SCAN+rVV10": 0.69, "RPBE": 1.15, "rev-vdW-DF2": 0.72}, "methods_on_its_sign": "they agree"}], "taking_off_an_atom": {"about": "The energy to take one atom of the surface into the gas, alone or with ligands from within 5 Å. PET-MAD-S ranked up to 12 unlike atoms that have enough within that reach, mostly with only their own and the nearest others, and DFT relaxed what the easiest of those left behind. That had no further search, so each value is an upper bound on its reaction's energy in this cell. A lone atom was taken from a modified site. Bonds and moves are net changes, since a like atom can drop into the hole. Only these products were tried.", "from_this_surface": [{"leaves_as": "Ir(g)", "its_unpaired_electrons_in_r²SCAN+rVV10": 3, "energy_eV": {"r²SCAN+rVV10": 8.53, "RPBE": 7.02, "rev-vdW-DF2": 8.45}, "methods_on_the_sign": "they agree", "bonds_cut": {"Ir–Ir": 9, "Ir–O": 2}, "atoms_tried": 2, "largest_move_of_the_rest_Å": 0.24}, {"leaves_as": "IrO₂(g)", "its_unpaired_electrons_in_r²SCAN+rVV10": 1, "energy_eV": {"r²SCAN+rVV10": 6.52, "RPBE": 3.9, "rev-vdW-DF2": 5.74}, "methods_on_the_sign": "they agree", "bonds_cut": {"Ir–Ir": 9, "Ir–O": 5}, "its_ligands": "It had 1 of its 2 ligands, and took 1 from other atoms.", "atoms_tried": 2, "largest_move_of_the_rest_Å": 0.18, "with_the_rest_in_its_lowest_known_form": {"about": "Another calculation reached a lower structure of the remaining atoms, by taking Ir off the surface with added O (4 in the cell). Getting there from this one may take several hops, which weren't calculated.", "energy_eV": {"r²SCAN+rVV10": 6.18, "RPBE": 3.4, "rev-vdW-DF2": 5.36}}}, {"leaves_as": "IrO₃(g)", "its_unpaired_electrons_in_r²SCAN+rVV10": 1, "energy_eV": {"r²SCAN+rVV10": 6.46, "RPBE": 3.47, "rev-vdW-DF2": 5.59}, "methods_on_the_sign": "they agree", "bonds_cut": {"Ir–Ir": 9, "Ir–O": 8}, "its_ligands": "It had 1 of its 3 ligands, and took 2 from other atoms.", "atoms_tried": 2, "largest_move_of_the_rest_Å": 0.18, "with_the_rest_in_its_lowest_known_form": {"about": "Another calculation reached a lower structure of the remaining atoms, by taking Ir off the surface with added O (3 in the cell). Getting there from this one may take several hops, which weren't calculated.", "energy_eV": {"r²SCAN+rVV10": 6.05, "RPBE": 2.93, "rev-vdW-DF2": 5.15}}}], "from_the_starting_surface": [{"leaves_as": "Ir(g)", "its_unpaired_electrons_in_r²SCAN+rVV10": 3, "energy_eV": {"r²SCAN+rVV10": 9.39, "RPBE": 8.04, "rev-vdW-DF2": 9.35}, "methods_on_the_sign": "they agree", "bonds_cut": {"Ir–Ir": 9}, "atoms_tried": 1, "largest_move_of_the_rest_Å": 0.05}]}, "the_modified_layer": {"about": "All in r²SCAN+rVV10, as means over each group. For the surface's own atoms, two numbers are the values before and after the modification. Bonds are judged by distance. A back bond joins two of the starting surface's atoms, other than H and terminal groups, and counts as broken once it's 25% longer or another atom has gone into it. ICOHP (more negative for a stronger covalent bond, and not a bond energy) and the bond order ICOBI come from our DFT code's own, still provisional projection, and compare only between bonds of the same elements. Bader's charges are left out where their basins are in doubt. Löwdin's depend on the projection, and show only trends.", "added_atoms": [{"atoms": "6 O, bonded to 3 Ir, in an fcc hollow", "height_over_those_Å": 1.25, "Bader_charge_e": -0.79, "Löwdin_charge_e": -0.61, "O–Ir": {"length_Å": 2.023, "ICOHP_eV": -3.37, "ICOBI": 0.44}}], "lowest_and_highest_added_atom_over_the_starting_top_Å": [1.33, 1.33], "mean_distance_to_the_nearest_like_added_atom_Å": {"O": 2.71}, "the_surface's_atoms": [{"atoms": "6 Ir, bonded to 1 O of the added atoms", "rise_Å": 0.04, "Bader_charge_e": [-0.07, 0.25], "change_of_Löwdin_charge_e": 0.21, "back_bonds_an_atom": {"before": 9.0, "kept": 9.0}, "kept_back_bonds": {"to": "Ir", "length_Å": [2.699, 2.714], "ICOHP_eV": [-1.53, -1.36], "ICOBI": [0.277, 0.242]}}, {"atoms": "6 Ir, bonded to 2 O of the added atoms", "rise_Å": 0.11, "Bader_charge_e": [-0.07, 0.52], "change_of_Löwdin_charge_e": 0.44, "back_bonds_an_atom": {"before": 9.0, "kept": 9.0}, "kept_back_bonds": {"to": "Ir", "length_Å": [2.699, 2.728], "ICOHP_eV": [-1.53, -1.27], "ICOBI": [0.277, 0.235]}}], "broken_back_bonds_in_the_cell": 0}, "levels_eV": {"work_function_before_and_after": {"r²SCAN+rVV10": [5.65, 6.12], "RPBE": [5.36, 5.73], "rev-vdW-DF2": [5.77, 6.15]}, "its_change": {"r²SCAN+rVV10": 0.47, "RPBE": 0.38, "rev-vdW-DF2": 0.38}}, "other_structures": {"others_that_r²SCAN+rVV10_relaxed_to_within_0.01_to_0.2_eV_a_cell": 1, "some_with_other_sites_or_bonds (which needn't be the next lowest)": [{"r²SCAN+rVV10_energy_above_this_one_eV_a_cell": 0.98, "added_atoms": "6 O bonded to 3 Ir. Broken bonds of the surface's own: 45. New ones: 45."}]}, "structure": {"about": "Relaxed in r²SCAN+rVV10, in Cartesian Å, and without its 36 deepest atoms.", "cell": [[9.391, 0.0, 0.0], [-4.695, 8.133, 0.0], [0.0, 0.0, 28.0]], "added": ["O 0.00 8.12 12.13", "O 4.69 5.41 12.13", "O 0.00 2.70 12.13", "O 7.04 4.06 12.12", "O 2.34 1.35 12.12", "O 2.34 6.77 12.12"], "others": ["Ir 3.96 1.44 10.90", "Ir 3.96 6.86 10.90", "Ir -0.73 4.15 10.90", "Ir -3.08 5.51 10.90", "Ir 6.31 0.09 10.90", "Ir 1.61 2.80 10.90", "Ir -0.77 6.79 10.84", "Ir 3.92 4.08 10.83", "Ir -0.77 1.37 10.83", "Ir 1.58 0.02 10.83", "Ir 1.58 5.44 10.83", "Ir 6.27 2.73 10.83", "Ir 3.13 8.13 8.65", "Ir -1.57 5.42 8.65", "Ir 3.13 2.71 8.65", "Ir 5.48 6.77 8.65", "Ir 0.78 4.06 8.65", "Ir 5.48 1.35 8.65", "Ir -1.57 8.13 8.59", "Ir 3.13 5.41 8.59", "Ir 0.78 1.35 8.59", "Ir 7.82 2.70 8.59", "Ir 0.78 6.77 8.59", "Ir 5.47 4.06 8.59"]}, "run_times": ["r²SCAN+rVV10 relaxation of the starting surface in our DFT code, with other functionals' single points (60 atoms): 1,848 s on 16 vCPUs (AMD EPYC).", "r²SCAN+rVV10 relaxations of a gas in our DFT code, with other functionals' single points, 7 runs (1 to 4 atoms): 29 to 1,806 s each on 8 vCPUs (AMD EPYC).", "relaxations with the treatment undone, on the learned potential PET-MAD-S (1.6): 21 s on 32 vCPUs (Intel Xeon).", "r²SCAN+rVV10 relaxations of the surfaces that products leave behind, in our DFT code, with other functionals' single points, 2 runs (59 to 62 atoms): 1,747 to 3,432 s each on 32 vCPUs (AMD EPYC, Intel Xeon).", "basin hopping on the learned potentials PET-MAD-XS and PET-MAD-S (1.6), 2 runs (66 atoms): 909 to 1,236 s each on 16 vCPUs (AMD EPYC).", "r²SCAN+rVV10 relaxations of a coverage's candidates in our DFT code, with other functionals' single points (66 atoms): 2,380 s on 32 vCPUs (AMD EPYC).", "relaxations with a learned potential, and not DFT (66 atoms): 1 s on one shared H100."]}